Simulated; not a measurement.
{"formula": "C6H11N2O4P", "space_group": "C222_1", "property": "relaxed structure and formation energy", "method": {"name": "r²SCAN+rVV10", "program": "dft", "known_error": "On molecular and organic crystals with hydrogen in our tests, none with a Hubbard U, it put 14 formation energies 0.1 eV per atom below their measured enthalpies, and made volumes 5% too small, on average. Its competing phases and elements may have used any of our builds. Put on one zero, their energies agreed within 0.13 meV per atom in nine of ten, but about one magnetic run in fifty ended in another state."}, "notes": ["The hull is built from a list of measured and predicted phases of these elements, in the same method. Most of those were relaxed by a learned potential and then loosely by DFT, which in a few left the potential's cell as it was.", "The formation energy leaves out zero-point energy, which matters with so much hydrogen, and in our tests those of compounds rich in N–H bonds lay 0.06 to 0.19 eV per atom below their measured enthalpies.", "The cohesive energy is relative to free atoms, and not to free molecules.", "An organic compound can lie far above the hull and still keep, since its bonds change only over high barriers.", "The groups are judged by their atoms' distances, and leave out bonds to metals.", "A label such as C1 counts that element's sites, in the structure's order.", "The formation energy is relative to graphite, H₂ molecules, black P (measured enthalpies usually start from red P or else from white P, which lies higher), O₂ molecules and N₂ molecules.", "In a crystal of molecules, the gap in r²SCAN+rVV10 was typically 35 to 45% narrower than by G₀W₀ in our tests."], "values": {"formation_energy_eV_per_atom": -0.515, "energy_above_hull_meV_per_atom": 243, "cohesive_energy_eV_per_atom": 4.54, "band_gap_eV": 5.05, "gap_is_direct": false, "least_direct_gap_eV": 5.14, "density_g_per_cm3": 1.6, "volume_Å3_per_atom": 8.89, "magnetic_order": "none", "covalent_groups_of_non_metals_per_formula_unit": {"C6H11N2O4P": 1}, "dimensions_of_bonding": 0, "is_polar": false, "nearest_neighbours_Å": {"H–N": 1.02, "C–H": 1.09, "C–O": 1.22, "H–P": 1.4}, "neighbours": {"C1": "3 H at 1.09 Å and 1 C at 1.52 Å", "C2": "1 H at 1.10 Å, 1 N at 1.45 Å and 2 C at 1.51 and 1.52 Å", "C3": "2 O at 1.22 and 1.32 Å (123° apart) and 1 C at 1.51 Å", "H1": "1 P at 1.40 Å", "H2, H3, H4 and H5": "1 C at 1.09 to 1.10 Å", "H6": "1 N at 1.02 Å, facing 1 O at 1.95 Å (N–H···O 161°)", "P": "1 H at 1.40 Å, 2 N at 1.63 Å and 2 O at 1.76 Å", "O1": "1 C at 1.22 Å", "O2": "1 C at 1.32 Å and 1 P at 1.76 Å (C–O–P 115°)", "N": "1 H at 1.02 Å, 1 C at 1.45 Å and 1 P at 1.63 Å (C–N–P 119°)"}, "lowest_mixture_of_other_formulas": [{"formula": "(NH4)2HPO4", "space_group": "P2_1/c", "share_of_atoms": 0.667, "formation_energy_eV_per_atom": -1.097, "structure_is_from": "the Materials Project"}, {"formula": "C", "share_of_atoms": 0.229}, {"formula": "CH4", "space_group": "I-43m", "share_of_atoms": 0.104, "formation_energy_eV_per_atom": -0.258, "structure_is_from": "the Materials Project"}], "energy_above_that_mixture_meV_per_atom": 243}, "measured": ["Measured at an unlisted temperature: a = 6.114 Å, b = 7.693 Å and c = 19.824 Å (Yu et al., Acta Crystallographica E, 2005; COD 2205178). The relaxed volume is 8.5% smaller. In the measured cell, the relaxed fractional coordinates put every atom but H within 0.17 Å of its measured place, and every H within 0.32 Å. A measured place of H is often rough, above all where it was found with X-rays, which hardly see H and put it too near the atom that it is bonded to.", "Measured: volume 9.71 Å³/atom (293 K, diffraction)."], "structure": {"cell": {"a": 6.039, "b": 7.397, "c": 19.107}, "sites": [["C", "8c", 0.0009, 0.1928, 0.0543], ["C", "8c", 0.0559, 0.1082, 0.1249], ["C", "8c", 0.2206, 0.3319, 0.6516], ["H", "4b", 0, 0.4452, 0.25], ["H", "8c", 0.0035, 0.3401, 0.4417], ["H", "8c", 0.0634, 0.0396, 0.8806], ["H", "8c", 0.1232, 0.1532, 0.0153], ["H", "8c", 0.1611, 0.1451, 0.4628], ["H", "8c", 0.2623, 0.1479, 0.3295], ["P", "4b", 0, 0.2566, 0.25], ["O", "8c", 0.0458, 0.3571, 0.6214], ["O", "8c", 0.2345, 0.2478, 0.7125], ["N", "8c", 0.0971, 0.16, 0.3205]], "relaxed_in": "r²SCAN+rVV10", "before_relaxation": {"source": "a measured one from the Crystallography Open Database", "space_group": "C222_1", "cell": {"a": 6.114, "b": 7.693, "c": 19.824}, "sites": [["C", "8c", 0.0026, 0.2013, 0.0619], ["C", "8c", 0.0565, 0.1199, 0.1293], ["C", "8c", 0.2234, 0.3184, 0.6556], ["H", "4b", 0, 0.458, 0.25], ["H", "8c", 0.0009, 0.3255, 0.4335], ["H", "8c", 0.0576, 0.007, 0.8751], ["H", "8c", 0.1122, 0.1695, 0.0295], ["H", "8c", 0.1376, 0.1607, 0.4531], ["H", "8c", 0.2321, 0.1514, 0.3217], ["P", "4b", 0, 0.2636, 0.25], ["O", "8c", 0.0527, 0.3415, 0.6265], ["O", "8c", 0.2388, 0.2392, 0.714], ["N", "8c", 0.0942, 0.1706, 0.3174]]}}, "notes_on_the_results": {"notes": ["DFT reaches this structure both by itself and after a learned potential has taken the relaxation's first steps. No distortion of lower symmetry was looked for, except any that an order of spins or orbitals brings, so the crystal may be unstable against one.", "Its volume ends 8% smaller than in the measured structure from which it began. The calculation leaves out thermal and zero-point expansion.", "The strongest bonds, judged by their lengths, form separate C₆H₁₁PO₄N₂ groups, and the shortest contact between those is H–O at 1.95 Å. Between atoms other than H it is O–N at 2.93 Å.", "Another structure of this formula, in space group Pnma, made of separate C₆H₉N₂ and H₂PO₄ groups, lies 125 meV per atom below the crystal. That structure has a formation energy of −0.640 eV per atom and 9.1 Å³ per atom, and is listed with 96 atoms in its primitive cell. On its own mesh of k-points, that structure's gap is 3.4 eV in r²SCAN+rVV10.", "The relaxed crystal is itself among the listed phases, and the Materials Project or the COD lists a sample in its space group.", "No moments survive from a start with parallel spins.", "The band gap is indirect, from a point near k = (0.33, 0.67, 0) to Γ. The least direct gap lies at a point near k = (0.06, 1, 0). Here k is in the reciprocal axes of the conventional cell."]}, "run_times": {"relaxation_and_ground_state": ["The learned potential PET-MAD, first guess at the structure, which DFT may not use (48 atoms): 30 s on 4 vCPUs (AMD EPYC).", "r²SCAN+rVV10 single point, 2 runs (48 atoms, 24 k-points, spin-polarised): 11 to 36 s each on 16 vCPUs.", "r²SCAN+rVV10 relaxation, 4 runs (48 atoms): from 12 s (98 k-points, 2 steps) to 34 s (24 k-points, 14 steps) on 16 vCPUs, summing to 87 s.", "r²SCAN+rVV10 single point with band energies, 2 runs (48 atoms, 24 k-points): 12 s (bands at 24 k-points) and 17 s (bands at 44 k-points) on 16 vCPUs (Intel Xeon).", "Together these used 45 vCPU-minutes."]}}